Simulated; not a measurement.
{"formula": "Pd3B", "space_group": "Pnma", "property": "Bader charges", "method": {"name": "r²SCAN, with Bader's analysis of the density", "program": "our DFT code", "known_error": "In our tests on over 100 crystals, our DFT code's and VASP's mean charges of an element differed by 0.01 e in the median, and by about 0.3 e at most, in perchlorates, where our DFT code's match a calculation with all the electrons."}, "notes": ["A Bader charge is not an oxidation state: in a salt it's usually smaller, and in an alloy it also counts how the atoms share the space.", "Our own script averages the atoms' charges, and gives any maximum of the density on a bond between two like atoms of a non-metal or metalloid to those atoms.", "Electrons between the atoms, as in an electride, count as an atom's unless the density has a maximum there."], "values": {"mean_charges_e": {"Pd": -0.08, "B": 0.24}, "mean_basin_volumes_Å3": {"Pd": 14.7, "B": 6.7}}, "structure": {"cell": {"a": 5.482, "b": 7.63, "c": 4.862}, "sites": [["Pd", "4c", 0.0387, 0.25, 0.1588], ["Pd", "8d", 0.1791, 0.0718, 0.6763], ["B", "4c", 0.3886, 0.25, 0.9348]], "relaxed_in": "r²SCAN", "starting_structure": "a measured one from the Crystallography Open Database"}, "ground_state": {"method": "r²SCAN", "program": "our DFT code", "energy_above_hull_meV_per_atom": 0, "magnetic_order": "none"}, "run_times": {"this_property": ["Our DFT code, r²SCAN single point with Bader charges (16 atoms, 420 k-points): 20 s on 16 vCPUs (AMD EPYC)."]}}